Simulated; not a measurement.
{"formula": "CuS2Cl", "space_group": "P2_1/c", "property": "spin–orbit splittings at the band edges", "method": {"name": "r²SCAN with spin–orbit coupling", "program": "dft", "known_error": "In our tests on 11 semiconductors with no atom heavier than tellurium, r²SCAN's split-off energies were typically 5% under the measured ones (in Carrier and Wei, arXiv:cond-mat/0403409), while its gaps are usually too narrow, and its spin splittings have had only one test against measurement (Sakano et al., arXiv:1205.3005)."}, "notes": ["The bands, and so the gap, were made self-consistent with spin–orbit coupling, with no atom moved.", "The crystal has an inversion, which with time reversal keeps every level twofold, so no band's spins are split.", "Coordinates of k are in the reciprocal axes of the conventional cell.", "The remaining notes are on the crystal's structure and ground state.", "r²SCAN+rVV10 puts Cu's and Ag's filled d levels too high, so such a compound's gap is typically 0.6 to 1.1 eV too narrow, and can close."], "values": {"r²SCAN_gap_without_the_coupling_eV": 1.11, "r²SCAN_gap_with_the_coupling_eV": 1.1, "valence_top_at": "near k = (0.46, 0, −0.54)", "conduction_bottom_at": "Γ", "valence_spin_splitting_meV": 0, "valence_spin_splitting_coefficient_α_eV_Å": 0, "conduction_spin_splitting_meV": 0, "conduction_spin_splitting_coefficient_α_eV_Å": 0}, "structure": {"cell": {"a": 7.382, "b": 4.701, "c": 11.315, "beta": 119.38}, "sites": [["Cu", "4e", 0.1837, 0.2062, 0.2468], ["S", "4e", 0.309, -0.0208, 0.6594], ["S", "4e", 0.4374, 0.6125, 0.8356], ["Cl", "4e", 0.1091, 0.0435, 0.89]], "relaxed_in": "r²SCAN+rVV10", "starting_structure": "a calculated one from the Open Quantum Materials Database"}, "ground_state": {"method": "r²SCAN+rVV10", "program": "dft", "energy_above_hull_meV_per_atom": 0, "magnetic_order": "none"}, "notes_on_the_results": {"notes": ["Without the coupling, neither edge is a threefold level that lies clear of the other bands, so no split-off energy is given."]}, "run_times": {"this_property": ["r²SCAN single point (16 atoms, 30 k-points): 15 s on 4 vCPUs (Intel Xeon).", "r²SCAN single point (16 atoms, 120 k-points): 8 s on 16 vCPUs (AMD EPYC).", "r²SCAN single point with band energies, 2 runs (16 atoms, 30 k-points): 8 s (bands at 70 k-points) and 10 s (bands at 40 k-points) on 16 vCPUs.", "r²SCAN single point with band energies, 2 runs (16 atoms, 30 k-points): 18 s (bands at 10 k-points) and 22 s (bands at 22 k-points) on 4 vCPUs (Intel Xeon).", "r²SCAN+SOC single point with band energies (16 atoms, 30 k-points, with a search for the band edges over many further k-points): 9 s on 16 vCPUs (AMD EPYC).", "Together these used 13 vCPU-minutes."]}}